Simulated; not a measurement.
{"formula": "Cd4ZnTe5", "space_group": "R3m", "property": "point defect", "of": {"defect": "Te on Cd's site", "site": ["Cd", "3a", 0, 0, 0.1969]}, "method": {"name": "r²SCAN+rVV10 supercell at one k-point, searched from several starting structures in PBEsol, corrected for its size, and set against HSE06's band edges", "program": "VASP 6.6.1, with our DFT code for the band edges and the permittivity, and pydefect 0.10.1 for the correction", "known_error": "This sort of defect wasn't checked systematically, but donors' levels deeper than 0.1 eV were 0.4 eV from measured ones on average, and anion vacancies' 0.6 eV; formation energies were 0.5 eV off for Schottky and Frenkel pairs, nearly all in halides, and a like calculation of neutral oxygen vacancies was 0.8 eV off."}, "notes": ["Charges from +4 to −2 were calculated, in a supercell of 70 atoms whose images lie 12.0 Å apart. There, at one mean-value k-point, away from Γ, VASP relaxed 31 defect structures with PBEsol, and then, with r²SCAN+rVV10, the best at each charge that the defect held. A relaxation stops, often at its first step in the second functional, once it is predicted to gain under 4 meV more in the first or 8 meV in the second, and that gain is counted. One that runs out of steps may have up to 50 meV left. The size correction (after Kumagai and Oba) uses a static permittivity of 10.5 to 10.7 by axis. Of three sites it is on the one that is lowest at a charge of +4, by 0.04 and 0.21 eV in PBEsol. Its other charges were started only there, and on another site its levels may differ. Of the four sites that Cd has, only three were calculated.", "The remaining notes are on the crystal's structure and ground state.", "Without spin–orbit coupling, a narrow gap in r²SCAN+rVV10 of a compound of Sb, Te, Hg or Tl can be too wide as well as too narrow.", "With spin–orbit coupling a gap in r²SCAN+rVV10 is usually too narrow, so it needn't be nearer the real one than the gap without."], "caution": "Some of these results are doubtful; see the notes after them.", "structure": {"cell": {"a": 4.543, "c": 55.94}, "sites": [["Cd", "3a", 0, 0, 0], ["Cd", "3a", 0, 0, 0.1969], ["Cd", "3a", 0, 0, 0.4015], ["Cd", "3a", 0, 0, 0.5985], ["Zn", "3a", 0, 0, 0.7997], ["Te", "3a", 0, 0, 0.1465], ["Te", "3a", 0, 0, 0.3512], ["Te", "3a", 0, 0, 0.5482], ["Te", "3a", 0, 0, 0.7526], ["Te", "3a", 0, 0, 0.9497]], "relaxed_in": "r²SCAN+rVV10", "starting_structure": "a calculated one from the Alexandria database"}, "values": {"host_band_gap_eV": 1.57, "stable_charges": [2, 1, 0, -1, -2], "transition_levels": [{"charges": "+2/+1", "above_valence_band_eV": 0.14, "below_conduction_band_eV": 1.43}, {"charges": "+1/0", "above_valence_band_eV": 0.45, "below_conduction_band_eV": 1.13}, {"charges": "0/-1", "above_valence_band_eV": 1.07, "below_conduction_band_eV": 0.5}, {"charges": "-1/-2", "above_valence_band_eV": 1.21, "below_conduction_band_eV": 0.36}], "formation_energy_with_fermi_level_at_valence_band_top_eV": {"+2": 0.92, "+1": 1.06, "0": 1.51, "-1": 2.58, "-2": 3.79}, "formation_energy_with_fermi_level_in_mid_gap_eV": 1.51, "growth_for_these_energies": {"favours_the_defect": "most", "chemical_potentials_from_elements_at_0_K_eV": {"Te": 0.0, "Cd": -1.03}, "in_equilibrium_with": ["the phases into which the crystal would decompose, in its place", "elemental Te", "solid CdTe from the Materials Project"]}, "opposite_growth": {"chemical_potentials_from_elements_at_0_K_eV": {"Te": -1.03, "Cd": 0.0}, "in_equilibrium_with": ["the phases into which the crystal would decompose, in its place", "elemental Cd", "solid CdTe from the Materials Project"], "adds_to_formation_energy_eV": 2.07}, "unpaired_electrons": {"+2": 0, "+1": 1, "0": 0, "-1": 1, "-2": 0}, "capture_of_a_carrier": {"charge_before": -1, "captures": "hole", "zero_phonon_line_eV": 1.07, "relaxation_energy_eV": 0.61, "mean_phonon_energy_meV": null, "huang_rhys_factor": null, "classical_barrier_to_nonradiative_capture_eV": null, "emission_peak_if_radiative_eV": 0.45, "emission_width_at_300_K_eV": 0.42}}, "ground_state": {"method": "r²SCAN+rVV10", "program": "our DFT code", "energy_above_hull_meV_per_atom": 14, "magnetic_order": "none"}, "notes_on_the_results": {"notes": ["Aligned by the mean electrostatic potential, HSE06's valence-band top lies 0.23 eV below r²SCAN+rVV10's, and its conduction-band bottom 0.21 eV above r²SCAN+rVV10's, whose gap is 1.14 eV with the supercell's settings. These values leave out spin–orbit coupling, which narrows the ground state's gap by 0.26 eV. Unless it is said below, a deep level stays put while those edges move, so its depth changes by that edge's shift.", "At a charge of +2, it has 4 Te at 2.93 to 3.01 Å, where Cd had 4 Te at 2.81 Å. At a charge of +1, with one unpaired electron and 81% of the atoms' spin on two Te, it has 4 Te at 2.91 to 3.35 Å, where Cd had 4 Te at 2.81 Å, and lies 0.6 Å off the site. At a charge of 0, it has 3 Te at 2.92 Å, where Cd had 4 Te at 2.81 Å (of which 1 Te is now 3.78 Å away), and lies 1.1 Å off the site. At a charge of −1, with one unpaired electron and 47% of the atoms' spin on one Te, it has 1 Zn at 2.68 Å and 1 Te at 2.74 Å, where Cd had 4 Te at 2.81 Å (of which 3 Te are now 3.27 to 3.83 Å away), and lies 1.7 Å off the site, and one Te atom has moved 1.1 Å away from the defect's site. At a charge of −2, it has 1 Zn at 2.58 Å and 1 Te at 2.71 Å, where Cd had 4 Te at 2.81 Å (of which 3 Te are now 3.31 to 4.00 Å away), and lies 2.0 Å off the site, and one Te atom has moved 1.2 Å away from the defect's site.", "These energies put the crystal 14 meV per atom above its competing phases of other formulas, which is within the functional's error, so it is taken as level with them, which narrows the chemical potentials' range or fixes them.", "At a charge of −1 the defect can capture a hole from the valence-band top, which frees 1.07 eV. The atoms then rearrange, by 36.7 amu^½ Å in mass-weighted distance, and give 0.61 eV to phonons, so the emission peaks at 0.45 eV. Of that relaxation, 0.04 eV is the correction for the cell's size, mostly for the ions' polarisation beyond it. The motion and its forces are only those within the cell. An atom moves by 1.5 Å or more, so that distance is too long if a like site lies nearer. By the forces that set off that motion, the phonons' mean energy is 7 meV, and so the Huang–Rhys factor is 88. That makes the band 0.15 eV wide at half its height in the cold, and 0.42 eV at 300 K. The two states' parabolas cross 0.08 eV up, which is the classical barrier to capture without light. Any error in HSE06's gap passes into these energies. One pair of parabolas doesn't describe so long a move, so the phonons' energy, the Huang–Rhys factor and the barrier can't be trusted. In our tests in GaN, this method's emission peaks were 0.15 to 0.9 eV too low.", "That near the valence-band top, and at so high a charge, (+2/+1) may not lie in the gap at all, given the error of the correction for the cell's size.", "The level (+2/+1) lies inside r²SCAN's own valence band, and would leave the gap if it moved with that edge to HSE06's. The charge −1 is stable by only 0.07 eV, which is within this method's error, so it may not be stable at all. At a charge of −2 it has moved so far that it is really an interstitial beside a vacancy. Only the nearest neighbours are listed, so longer bonds may be left out."]}, "run_times": {"this_property": ["Our DFT code, r²SCAN single point, 2 runs (10 atoms): 5 s (25 k-points) and 25 s (128 k-points) on 4 vCPUs.", "Our DFT code, r²SCAN single point with band energies (10 atoms, 25 k-points, bands at 35 k-points): 5 s on 16 vCPUs (AMD EPYC).", "Our DFT code, r²SCAN single point with band energies, 2 runs (10 atoms): 9 s (64 k-points, bands at 4 k-points) and 12 s (25 k-points, bands at 7 k-points) on 4 vCPUs (Intel Xeon 6975P-C).", "Our DFT code, HSE06 single point with band energies (10 atoms, 49 k-points, bands at 1 k-point): 85 s on 16 vCPUs (AMD EPYC).", "Our DFT code, r²SCAN DFPT Γ-point phonons, permittivity and Born charges with their ground state (10 atoms, 100 k-points, 200-point k-mesh for the density and further k-points of its own for the field's response): 9 s on one H100 GPU.", "pydefect, finite-size charge corrections, 30 runs: 2 to 3 s each on 4 vCPUs (AMD EPYC), summing to 79 s.", "Its runs, timed or not, include those on the perfect crystal, and any on an element, but not those behind its hull of competing phases."]}}